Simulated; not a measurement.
{"formula": "BiMoO4", "space_group": "Cmcm", "property": "pair of antisites", "of": {"defect": "Bi and Mo on each other's sites", "charge": 0}, "method": {"name": "r²SCAN+U (U = 2.7 eV on Mo) supercell, relaxed in a fixed cell", "program": "dft", "known_error": "It wasn't checked against measurement; in our tests larger cells changed it by up to 0.52 eV, and may change it by more where the two atoms aren't neighbours or leave their sites."}, "notes": ["The values leave out spin–orbit coupling.", "The remaining notes are on the crystal's structure and ground state.", "r²SCAN+U can choose the wrong magnetic order, or give one to a crystal that really has none.", "A U can give moments to a compound with one d electron that really has none, as it does the metal SrVO₃, and VO₂, whose ions really pair."], "caution": "The crystal's structure or ground state is in some doubt; see the notes after the results.", "structure": {"cell": {"a": 3.87, "b": 15.139, "c": 5.595}, "sites": [["Bi", "4c", 0, 0.3076, 0.25], ["Mo", "4c", 0, 0.0834, 0.25], ["O", "4a", 0, 0, 0], ["O", "4c", 0, 0.5907, 0.25], ["O", "8f", 0, 0.1877, 0.0149]], "relaxed_in": "r²SCAN+U (U = 2.7 eV on Mo)", "starting_structure": "a calculated one from the Alexandria database"}, "values": {"energy_to_exchange_two_nearby_atoms_eV": null}, "ground_state": {"method": "r²SCAN+U", "program": "dft", "energy_above_hull_meV_per_atom": 42, "magnetic_order": "ferromagnetic", "kind_of_order_is_decided_in_this_method": false}, "notes_on_the_results": {"notes": ["Its energy isn't settled. Of the 5 atoms over 4.4 Å away, it moves 2 by more than the 0.5 Å that is allowed. The largest such move is O's 0.83 Å, so the supercell may be too small for it, or the crystal unstable. The crystal itself has a lower form, into which the defect lets it relax. With both atoms back on their own sites, the supercell of 48 atoms relaxes to 9 meV per atom under the crystal, or 0.43 eV in all. There Mo has moved furthest, by 0.12 Å, and to within 0.1 Å the space group is Cm. In a metal, so small a gain may come from the sampling of k-points. In a supercell of 48 atoms that repeats every 9.5 Å, the calculation gave 1.86 eV for the exchange of Bi–Mo (3.78 Å). The swap is set against the supercell relaxed without it, which lies 0.43 eV under the undistorted crystal. A lone swap's energy in this crystal may be very different, so nothing here counts as a value. A learned potential (PET-OMat) gave DFT its first guess.", "The remaining notes are on the crystal's structure and ground state.", "The magnetic order is undecided, since the lowest states are too close to rank with confidence.", "The crystal comes out as a metal with its U, which suits insulators: a U favours moments, and an order of charges or orbitals that would open a gap can be missed."]}, "run_times": {"this_property": ["The learned potential PET-OMat, relaxations of a supercell with an antisite pair (48 atoms, 2 defect positions): 48 s on 16 vCPUs (Intel Xeon).", "r²SCAN+U relaxation in a fixed cell, 3 runs (48 atoms, 24 k-points, spin-polarised): from 3.1 min (15 steps) to 9.8 min (40 steps) on 16 vCPUs (AMD EPYC), summing to 18 min.", "r²SCAN+U single point, 5 runs (spin-polarised): from 27 s (12 atoms, 864 k-points) to 6.7 min (48 atoms, 6×6×6 k-mesh) on 16 vCPUs (AMD EPYC), summing to 15 min.", "r²SCAN+U single point (12 atoms, 96 k-points, spin-polarised): 19 s on 4 vCPUs (AMD EPYC).", "Together these used 8.9 vCPU-hours.", "Its runs, timed or not, include those on the perfect crystal."]}}